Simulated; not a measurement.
{"subject": "A step of wet etching: the Si–Si bond of Si(SiH₃)F₂–SiH₃, attacked in water by water, with 6 further water molecules", "context": "The cluster is a free molecule that stands for one site of silicon, with no lattice to hold it. The etchant is met in rinses and every aqueous bath. Clusters and etchants are crossed systematically, so this needn't be a workable etch, and one step's rate isn't a film's etch rate.", "cluster_smiles": "F[Si:1](F)([SiH3])[SiH3:2]", "etchant_smiles": "[OH2:3]", "numbered_atoms": "1 is the centre, 2 leaves it, and 3 or an atom like it attacks. Protons on N, O, S and halogens are free to move, so the names are of the starting forms.", "total_charge": 0, "method": {"search": "A learned potential (OrbMol-v2), with a correction for the solvent that we fitted to DFT, searched at random for the complexes, intermediates and saddles, with protons passing directly or by way of the other molecules. It kept only paths on which the named etchant breaks the named bond, though a water may bind the centre too, and which leave the cluster's other bonds whole. So an attack by another of the molecules, on another bond or on a capping group may be faster. Most of that search ran on a quicker network that we taught to copy the potential, which then refined the lowest. All structures are closed shells, so no path by way of radicals, or of the solid's own electrons and holes, was searched.", "structures_and_vibrations": "B3LYP-D4 in PySCF, in a C-PCM continuum of water with SMD's radii (but at least 2 Å for metals), then converged the lowest candidates, followed each saddle downhill to both its ends by relaxations in short steps, and gave the vibrations, by differences of its forces. Its basis is def2-SVP on H to F, and def2-TZVP on heavier atoms without the main groups' f functions, with diffuse functions on N, chalcogens and halogens. Every structure, vibration and energy here is from DFT or beyond. ", "energies": "Final energies are single points by PySCF, in the def2-TZVPD basis with density fitting, in SMD's continuum of water at 25 °C, with SMD18's radii for Br and I and at least 2 Å for each metal. Elements past Kr have def2's scalar-relativistic core potentials, and there is no other relativity, no spin–orbit coupling and no counterpoise correction. The second continuum is C-PCM, with 1.2 times the van der Waals radii (1.32 Å for H, and at least 2.4 Å for metals) and no surface tensions. The values in a vacuum are on the same structures. There most ions with two or more negative charges don't bind their last electrons, which only the basis holds in. CCSD(T) is a composite estimate of its basis limit in a vacuum, with ωB97M-V's solvation energy added: Hartree–Fock in quadruple zeta, MP2's correlation extrapolated from triple and quadruple zeta (both by PySCF), and Psi4's DLPNO-CCSD(T) less its local MP2 in triple zeta, with its normal cut-offs, but for a tight one on pairs and looser ones on triples. The bases are jun-cc-pV(n+d)Z for H, B to F and Al to Cl, cc-pwCVnZ for the d block, and aug-cc-pwCVnZ less its highest diffuse shell for the heavier p block, with core potentials from Cu on. The d block's outer cores and the heavier p block's d shells are correlated, and other cores are frozen. On 14 small reactions of ours, the local approximation was 0.014 eV (0.6% of their mean size) from canonical CCSD(T) on average, and at most 0.04 eV (3%), and bound every complex a little too weakly.", "charges_and_bond_orders": "Charges, Wiberg's bond orders (both in intrinsic atomic orbitals) and frontier levels are ωB97M-V's in SMD. Atoms are numbered by their lines in that point's own structure, and angles are in degrees.", "free_energies": "A free energy adds to each method's energy the zero-point and thermal terms of a rigid rotor and harmonic oscillator, with Grimme's free-rotor entropy for soft modes, at 1 mol/L. Each state is the lowest arrangement that was found for it, with no symmetry number or entropy of conformers, so values are for one bond. Changes of conformer and of hydrogen bonds, the moves of protons away from an intermediate's centre or within the reactants' and products' complexes, and a metal's uptake of water are all taken to be fast.", "barriers_and_rates": "The barrier is the largest rise in free energy along the path, from the separate reactants, their complex, or any intermediate that is reached before that rise's top. B3LYP-D4, with estimated thermal terms, judges which minima off the path are so reached. But where such a minimum seemed deep enough to raise the barrier, and its way in lay within about 30 kJ/mol of that top, ωB97M-V at 25 °C settles it for all methods. Every method's barrier is along the path that is lowest by ωB97M-V, which needn't be its own lowest. Rates are Eyring's, with no tunnelling or recrossing. The continuum is that of pure water at 25 °C at every temperature, which is a rough stand-in for a hot or concentrated bath, and its own entropy is counted in the energy. Bringing molecules together costs a gas's entropy here, so a barrier from the separate reactants probably grows too fast with temperature, by roughly 15 kJ/mol in 100 K, and these rates give no reliable activation energy."}, "known_errors": "These calculations missed their check against measurements, in every method. On 31 measured rates of molecules in water, ωB97M-V's barriers are 13 kJ/mol (17%) off on average, which is over a hundredfold in rate. It orders 49 of 53 clearly different pairs of molecules' rates rightly, but its differences are about as far off as the measured ones are large. Against 19 etch rates of Si, Ge and their compounds, each taken as one site's barrier, it's 27 kJ/mol (30%) off, and orders only 16 of 21 clear pairs rightly, so it doesn't predict selectivities. Its 22 activation energies are 30 kJ/mol (51%) too low on average. No molecule tested an oxidation, fluoride's attack on Si, or any bond of Si or Ge but Si–O, and nothing tested HfO₂, ZrO₂, a low-k film or any III–V compound but AlN. For Si–Si and Si–H bonds, ωB97M-V's barriers are 4 kJ/mol (5%) off on average against five etch rates of silicon, in baths with no oxidant. In our own tests, three new searches in place of the one, with an earlier and less thorough way of following them up, moved 102 barriers by 4 kJ/mol (6%) on average, 13 of them by over 10, and by at most 26. Converging and vibrating the structures again in a triple-zeta basis on every atom moved 21 smaller cases' barriers by 1.2 kJ/mol (1.4%) on average, and by at most 4. The forces leave out the grid's response. Adding it, on a finer grid, moved 34 structures' free energies by 0.3 kJ/mol on average (0.4% of a typical barrier), and by at most 3.", "separate_reactants": {"about": "The zero of every level is the cluster alone at 1 mol/L, and the etchant together with its waters at 7.9 mol/L, which is pure water's 55.3 shared among such clusters, each in the continuum.", "cluster": {"centre": "Si2", "centre's_charge": 1.17, "centre's_neighbours": [{"atoms": "Si2–Si5", "group": "SiH₃, which leaves", "length_ang": 2.356, "bond_order": 0.94, "charge": 0.35}, {"atoms": "Si2–F1", "group": "F", "length_ang": 1.63, "bond_order": 0.62, "charge": -0.58, "hydrogen_bonds_accepted": 0, "angle_from_the_leaving_atom": 108}, {"atoms": "Si2–F3", "group": "F", "length_ang": 1.63, "bond_order": 0.62, "charge": -0.58, "hydrogen_bonds_accepted": 0, "angle_from_the_leaving_atom": 108}, {"atoms": "Si2–Si4", "group": "SiH₃", "length_ang": 2.356, "bond_order": 0.94, "charge": 0.35, "angle_from_the_leaving_atom": 120}], "highest_filled_eV": -9.652, "lowest_empty_eV": 0.825}, "etchant_with_its_waters": {"molecules": "7 H₂O", "highest_filled_eV": -11.264}}, "mechanism": "associative: the centre takes a new group, and the bond breaks afterwards", "lowest_path_found": [{"point": "the reactants' complex", "molecules": "Si₃H₆F₂ + 7 H₂O", "free_energy_at_25_C_kJ_per_mol": {"ωB97M-V": 20.1, "PBE0-D3(BJ)": 23.4, "r²SCAN-D4": 21.7, "LC-ωPBE-D3(BJ)": 21.9, "ωB97M-V in C-PCM": 21.8}, "energy_without_thermal_terms_by_ωB97M-V_kJ_per_mol": -33.5, "centre": "Si2", "centre's_charge": 1.15, "centre's_neighbours": [{"atoms": "Si2–Si5", "group": "SiH₃, which leaves", "length_ang": 2.349, "bond_order": 0.94, "charge": 0.35}, {"atoms": "Si2–F1", "group": "F", "length_ang": 1.653, "bond_order": 0.57, "charge": -0.61, "hydrogen_bonds_accepted": 0, "angle_from_the_leaving_atom": 105}, {"atoms": "Si2–F3", "group": "F", "length_ang": 1.635, "bond_order": 0.61, "charge": -0.59, "hydrogen_bonds_accepted": 0, "angle_from_the_leaving_atom": 111}, {"atoms": "Si2–Si4", "group": "SiH₃", "length_ang": 2.35, "bond_order": 0.94, "charge": 0.35, "angle_from_the_leaving_atom": 123}]}, {"point": "saddle 1", "what": "Between the two ends of its descents, Si2–O10 forms and H27 moves from O10 to O8.", "unstable_mode_per_cm": "608i", "that_mode_mostly_changes": ["O10–H27", "O8–H27"], "free_energy_at_25_C_kJ_per_mol": {"ωB97M-V": 37.1, "PBE0-D3(BJ)": 33.3, "r²SCAN-D4": 30.2, "LC-ωPBE-D3(BJ)": 30.6, "ωB97M-V in C-PCM": 47.7}, "energy_without_thermal_terms_by_ωB97M-V_kJ_per_mol": -5.9, "centre": "Si2", "centre's_charge": 1.15, "centre's_neighbours": [{"atoms": "Si2–Si5", "group": "SiH₃, which leaves", "length_ang": 2.356, "bond_order": 0.93, "charge": 0.32}, {"atoms": "Si2–F1", "group": "F", "length_ang": 1.671, "bond_order": 0.57, "charge": -0.58, "hydrogen_bonds_accepted": 1, "angle_from_the_leaving_atom": 118}, {"atoms": "Si2–F3", "group": "F", "length_ang": 1.726, "bond_order": 0.48, "charge": -0.65, "hydrogen_bonds_accepted": 0, "angle_from_the_leaving_atom": 90}, {"atoms": "Si2–Si4", "group": "SiH₃", "length_ang": 2.353, "bond_order": 0.93, "charge": 0.33, "angle_from_the_leaving_atom": 125}, {"atoms": "Si2–O10", "group": "OH", "length_ang": 1.942, "bond_order": 0.41, "charge": -0.77, "hydrogen_bonds_accepted": 2, "angle_from_the_leaving_atom": 90}], "other_changing_bonds": [{"atoms": "O8–H27", "length_ang": 1.199, "bond_order": 0.43}, {"atoms": "O10–H27", "length_ang": 1.22, "bond_order": 0.41}]}, {"point": "intermediate 1", "what": "an adduct", "molecules": "Si₃H₇OF₂⁻ + H₃O⁺ + 5 H₂O", "free_energy_at_25_C_kJ_per_mol": {"ωB97M-V": 17.2, "PBE0-D3(BJ)": 13.8, "r²SCAN-D4": 9.0, "LC-ωPBE-D3(BJ)": 13.1, "ωB97M-V in C-PCM": 28.5}, "energy_without_thermal_terms_by_ωB97M-V_kJ_per_mol": -41.9, "centre": "Si2", "centre's_charge": 1.16, "centre's_neighbours": [{"atoms": "Si2–Si5", "group": "SiH₃, which leaves", "length_ang": 2.359, "bond_order": 0.92, "charge": 0.31}, {"atoms": "Si2–F1", "group": "F", "length_ang": 1.822, "bond_order": 0.38, "charge": -0.61, "hydrogen_bonds_accepted": 2, "angle_from_the_leaving_atom": 90}, {"atoms": "Si2–F3", "group": "F", "length_ang": 1.753, "bond_order": 0.45, "charge": -0.66, "hydrogen_bonds_accepted": 0, "angle_from_the_leaving_atom": 92}, {"atoms": "Si2–Si4", "group": "SiH₃", "length_ang": 2.356, "bond_order": 0.92, "charge": 0.31, "angle_from_the_leaving_atom": 123}, {"atoms": "Si2–O11", "group": "OH", "length_ang": 1.709, "bond_order": 0.66, "charge": -0.84, "hydrogen_bonds_accepted": 1, "angle_from_the_leaving_atom": 118}]}, {"point": "saddle 2", "what": "Between the two ends of its descents, Si2–Si5 breaks.", "unstable_mode_per_cm": "54i", "that_mode_mostly_changes": ["Si2–Si5"], "free_energy_at_25_C_kJ_per_mol": {"ωB97M-V": 66.1, "PBE0-D3(BJ)": 61.8, "r²SCAN-D4": 59.8, "LC-ωPBE-D3(BJ)": 76.4, "ωB97M-V in C-PCM": 78.9}, "energy_without_thermal_terms_by_ωB97M-V_kJ_per_mol": 14.2, "centre": "Si2", "centre's_charge": 1.59, "centre's_neighbours": [{"atoms": "Si2–Si5", "group": "SiH₃, which leaves", "length_ang": 3.445, "bond_order": 0.12, "charge": -0.28}, {"atoms": "Si2–F1", "group": "F", "length_ang": 1.615, "bond_order": 0.63, "charge": -0.58, "hydrogen_bonds_accepted": 0, "angle_from_the_leaving_atom": 79}, {"atoms": "Si2–F3", "group": "F", "length_ang": 1.634, "bond_order": 0.59, "charge": -0.58, "hydrogen_bonds_accepted": 1, "angle_from_the_leaving_atom": 177}, {"atoms": "Si2–Si4", "group": "SiH₃", "length_ang": 2.328, "bond_order": 0.93, "charge": 0.32, "angle_from_the_leaving_atom": 75}, {"atoms": "Si2–O7", "group": "OH", "length_ang": 1.642, "bond_order": 0.75, "charge": -0.88, "hydrogen_bonds_accepted": 1, "angle_from_the_leaving_atom": 76}]}, {"point": "intermediate 2", "what": "an intermediate with the bond broken and a new group on the centre", "molecules": "Si₂H₄OF₂ + SiH₃⁻ + H₃O⁺ + 5 H₂O", "free_energy_at_25_C_kJ_per_mol": {"ωB97M-V": 61.8, "PBE0-D3(BJ)": 57.1, "r²SCAN-D4": 49.9, "LC-ωPBE-D3(BJ)": 73.1, "ωB97M-V in C-PCM": 73.2}, "energy_without_thermal_terms_by_ωB97M-V_kJ_per_mol": 12.8, "centre": "Si2", "centre's_charge": 1.62, "centre's_neighbours": [{"atoms": "Si2–Si5", "group": "SiH₃, which leaves", "length_ang": 4.248, "bond_order": 0, "charge": -0.22}, {"atoms": "Si2–F1", "group": "F", "length_ang": 1.624, "bond_order": 0.61, "charge": -0.57, "hydrogen_bonds_accepted": 1, "angle_from_the_leaving_atom": 67}, {"atoms": "Si2–F3", "group": "F", "length_ang": 1.615, "bond_order": 0.63, "charge": -0.58, "hydrogen_bonds_accepted": 0, "angle_from_the_leaving_atom": 167}, {"atoms": "Si2–Si4", "group": "SiH₃", "length_ang": 2.338, "bond_order": 0.92, "charge": 0.33, "angle_from_the_leaving_atom": 70}, {"atoms": "Si2–O7", "group": "OH", "length_ang": 1.617, "bond_order": 0.81, "charge": -0.9, "hydrogen_bonds_accepted": 1, "angle_from_the_leaving_atom": 85}]}, {"point": "saddle 3", "what": "Between the two ends of its descents, H23 moves from O10 to O9 and H25 moves from O9 to Si5.", "unstable_mode_per_cm": "575i", "that_mode_mostly_changes": ["O9–H23", "O10–H23"], "free_energy_at_25_C_kJ_per_mol": {"ωB97M-V": 60.6, "PBE0-D3(BJ)": 56.5, "r²SCAN-D4": 49.9, "LC-ωPBE-D3(BJ)": 74.0, "ωB97M-V in C-PCM": 71.2}, "energy_without_thermal_terms_by_ωB97M-V_kJ_per_mol": 16.3, "note": "By ωB97M-V, with the thermal terms, it lies under a neighbouring minimum, and so is no barrier from that side.", "centre": "Si2", "centre's_charge": 1.61, "centre's_neighbours": [{"atoms": "Si2–Si5", "group": "SiH₃, which leaves", "length_ang": 4.167, "bond_order": 0, "charge": -0.24}, {"atoms": "Si2–F1", "group": "F", "length_ang": 1.623, "bond_order": 0.61, "charge": -0.57, "hydrogen_bonds_accepted": 1, "angle_from_the_leaving_atom": 68}, {"atoms": "Si2–F3", "group": "F", "length_ang": 1.617, "bond_order": 0.63, "charge": -0.58, "hydrogen_bonds_accepted": 0, "angle_from_the_leaving_atom": 169}, {"atoms": "Si2–Si4", "group": "SiH₃", "length_ang": 2.34, "bond_order": 0.92, "charge": 0.34, "angle_from_the_leaving_atom": 76}, {"atoms": "Si2–O7", "group": "OH", "length_ang": 1.616, "bond_order": 0.81, "charge": -0.9, "hydrogen_bonds_accepted": 1, "angle_from_the_leaving_atom": 80}], "other_changing_bonds": [{"atoms": "Si5–H25", "length_ang": 2.243, "bond_order": 0.21}, {"atoms": "O9–H23", "length_ang": 1.243, "bond_order": 0.39}, {"atoms": "O9–H25", "length_ang": 1.028, "bond_order": 0.67}, {"atoms": "O10–H23", "length_ang": 1.181, "bond_order": 0.45}]}, {"point": "the products' complex", "molecules": "Si₂H₄OF₂ + SiH₄ + 6 H₂O", "free_energy_at_25_C_kJ_per_mol": {"ωB97M-V": -100.8, "PBE0-D3(BJ)": -83.5, "r²SCAN-D4": -96.4, "LC-ωPBE-D3(BJ)": -92.7, "ωB97M-V in C-PCM": -93.9}, "energy_without_thermal_terms_by_ωB97M-V_kJ_per_mol": -142.7, "centre": "Si2", "centre's_charge": 1.61, "centre's_neighbours": [{"atoms": "Si2–Si5", "group": "SiH₄, which leaves", "length_ang": 4.104, "bond_order": 0, "charge": 0.56}, {"atoms": "Si2–F1", "group": "F", "length_ang": 1.628, "bond_order": 0.6, "charge": -0.57, "hydrogen_bonds_accepted": 1}, {"atoms": "Si2–F3", "group": "F", "length_ang": 1.618, "bond_order": 0.62, "charge": -0.58, "hydrogen_bonds_accepted": 0}, {"atoms": "Si2–Si4", "group": "SiH₃", "length_ang": 2.335, "bond_order": 0.93, "charge": 0.34}, {"atoms": "Si2–O7", "group": "OH", "length_ang": 1.605, "bond_order": 0.85, "charge": -0.92, "hydrogen_bonds_accepted": 1}]}], "barrier": {"at_25_C_kJ_per_mol": {"ωB97M-V": 66.1, "PBE0-D3(BJ)": 61.8, "r²SCAN-D4": 59.8, "LC-ωPBE-D3(BJ)": 76.4, "ωB97M-V in C-PCM": 78.9}, "range_over_the_methods_kJ_per_mol": 19.1, "that_range_as_percent_of_ωB97M-V's_barrier": 29, "by_ωB97M-V_it_runs": "from the separate reactants to saddle 2", "its_parts_by_ωB97M-V_kJ_per_mol": {"energy_in_a_vacuum": 66.2, "the_continuum": -52.0, "zero_point_energy": 1.7, "thermal_enthalpy": -2.0, "minus_T_times_entropy": 52.2}, "the_same_rise_by_the_structures'_B3LYP-D4_kJ_per_mol": 81.4}, "rates": [{"celsius": 25, "barrier_by_ωB97M-V_kJ_per_mol": 66.1, "log10_of_the_rate_per_second_in_pure_water": {"ωB97M-V": 1.2, "PBE0-D3(BJ)": 2.0, "r²SCAN-D4": 2.3, "LC-ωPBE-D3(BJ)": -0.6, "ωB97M-V in C-PCM": -1.0}}, {"celsius": 80, "barrier_by_ωB97M-V_kJ_per_mol": 76.2, "log10_of_the_rate_per_second_in_pure_water": {"ωB97M-V": 1.6, "PBE0-D3(BJ)": 2.2, "r²SCAN-D4": 2.5, "LC-ωPBE-D3(BJ)": 0.1, "ωB97M-V in C-PCM": -0.3}}, {"celsius": 160, "barrier_by_ωB97M-V_kJ_per_mol": 90.9, "log10_of_the_rate_per_second_in_pure_water": {"ωB97M-V": 2.0, "PBE0-D3(BJ)": 2.5, "r²SCAN-D4": 2.8, "LC-ωPBE-D3(BJ)": 0.7, "ωB97M-V in C-PCM": 0.4}}], "another_path": {"mechanism": "associative: the centre takes a new group, and the bond breaks afterwards", "points": ["the reactants' complex", "saddle 1", "intermediate 1", {"point": "saddle 4", "what": "Between the two ends of its descents, Si2–Si5 breaks and H22 moves from O7 to Si5.", "unstable_mode_per_cm": "70i", "that_mode_mostly_changes": ["Si5–H22", "Si2–Si5"], "free_energy_at_25_C_kJ_per_mol": {"ωB97M-V": 72.1, "PBE0-D3(BJ)": 69.2, "r²SCAN-D4": 66.3, "LC-ωPBE-D3(BJ)": 85.8, "ωB97M-V in C-PCM": 82.7}, "energy_without_thermal_terms_by_ωB97M-V_kJ_per_mol": 22.2, "centre": "Si2", "centre's_charge": 1.57, "centre's_neighbours": [{"atoms": "Si2–Si5", "group": "SiH₃, which leaves", "length_ang": 3.492, "bond_order": 0.11, "charge": -0.26}, {"atoms": "Si2–F1", "group": "F", "length_ang": 1.629, "bond_order": 0.61, "charge": -0.57, "hydrogen_bonds_accepted": 1, "angle_from_the_leaving_atom": 172}, {"atoms": "Si2–F3", "group": "F", "length_ang": 1.624, "bond_order": 0.61, "charge": -0.57, "hydrogen_bonds_accepted": 1, "angle_from_the_leaving_atom": 81}, {"atoms": "Si2–Si4", "group": "SiH₃", "length_ang": 2.33, "bond_order": 0.93, "charge": 0.34, "angle_from_the_leaving_atom": 76}, {"atoms": "Si2–O7", "group": "OH", "length_ang": 1.637, "bond_order": 0.76, "charge": -0.89, "hydrogen_bonds_accepted": 1, "angle_from_the_leaving_atom": 70}], "other_changing_bonds": [{"atoms": "Si5–H22", "length_ang": 2.429, "bond_order": 0.11}]}, "the products' complex"], "barrier_at_25_C_kJ_per_mol": {"ωB97M-V": 72.1, "PBE0-D3(BJ)": 69.2, "r²SCAN-D4": 66.3, "LC-ωPBE-D3(BJ)": 85.8, "ωB97M-V in C-PCM": 82.7}}, "other_minima": [{"point": "intermediate 3", "what": "an adduct", "molecules": "Si₃H₈OF₂ + 6 H₂O", "free_energy_at_25_C_kJ_per_mol": {"ωB97M-V": 21.8, "PBE0-D3(BJ)": 20.5, "r²SCAN-D4": 15.9, "LC-ωPBE-D3(BJ)": 19.2, "ωB97M-V in C-PCM": 28.1}, "energy_without_thermal_terms_by_ωB97M-V_kJ_per_mol": -32.9, "centre": "Si2", "centre's_charge": 1.17, "centre's_neighbours": [{"atoms": "Si2–Si5", "group": "SiH₃, which leaves", "length_ang": 2.354, "bond_order": 0.92, "charge": 0.31}, {"atoms": "Si2–F1", "group": "F", "length_ang": 1.735, "bond_order": 0.46, "charge": -0.66, "hydrogen_bonds_accepted": 0, "angle_from_the_leaving_atom": 91}, {"atoms": "Si2–F3", "group": "F", "length_ang": 1.777, "bond_order": 0.42, "charge": -0.63, "hydrogen_bonds_accepted": 1, "angle_from_the_leaving_atom": 93}, {"atoms": "Si2–Si4", "group": "SiH₃", "length_ang": 2.353, "bond_order": 0.93, "charge": 0.33, "angle_from_the_leaving_atom": 126}, {"atoms": "Si2–O11", "group": "OH₂", "length_ang": 1.757, "bond_order": 0.57, "charge": -0.72, "hydrogen_bonds_accepted": 0, "angle_from_the_leaving_atom": 116}]}], "net_reaction": {"about": "That bond's reaction with the neutral reagent, between separate molecules in the continuum with no explicit water, each at 1 mol/L but for water, which is pure. Against eight measured equilibria, ωB97M-V's net reactions are 28 kJ/mol (109%) too favourable for the four in which HF replaces a borate's OH, and 6 (47%) off on average for the rest.", "smiles": "F[Si](F)([SiH3])[SiH3] + O >> O[Si](F)(F)[SiH3] + [SiH4]", "free_energy_at_25_C_kJ_per_mol": {"ωB97M-V": -133.8, "PBE0-D3(BJ)": -112.8, "r²SCAN-D4": -127.5, "LC-ωPBE-D3(BJ)": -120.1, "CCSD(T)": -129.5, "ωB97M-V in C-PCM": -138.4}, "energy_without_thermal_terms_by_ωB97M-V_kJ_per_mol": -118.2}, "other_saddles_or_held_points": {"about": "These are the structures' own B3LYP-D4 energies, with no thermal terms, above the reactants' complex. None is on the paths above.", "list": [{"between": ["the reactants' complex", "intermediate 3"], "is_a_saddle": true, "energy_kJ_per_mol": -0.5, "changing_bonds_ang": ["Si–O 2.37"]}]}, "starts_in_the_search": 8369, "series": ["Si–SiH₃, with F or SiH₃ on the centre, in which what changes is the number of SiH₃ groups on the centre", "Si(SiH₃)–SiH₃, with H or F on the centre, in which what changes is the number of F groups on the centre", "Si(SiH₃)–SiH₃, with OH or F on the centre, in which what changes is the number of F groups on the centre", "MF₂ with two M′H₃ groups, one of which leaves, in which what changes is the elements M and M′", "Si(SiH₃)F₂–SiH₃ with each etchant"], "structures_ang": {"the separate cluster": ["F 0.910 0.989 1.767", "Si 0.670 0.075 0.439", "F 2.112 -0.649 0.212", "Si 0.292 1.518 -1.384", "Si -0.909 -1.588 0.980", "H 1.452 2.432 -1.536", "H -0.944 2.298 -1.127", "H 0.124 0.700 -2.611", "H -2.196 -0.929 1.316", "H -0.420 -2.374 2.141", "H -1.090 -2.474 -0.197"], "the reactants' complex": ["F -4.420 1.279 0.573", "Si -2.866 0.753 0.367", "F -2.080 2.102 0.852", "Si -2.668 0.424 -1.951", "Si -2.620 -0.993 1.919", "O 1.326 0.629 2.077", "O 2.204 -1.126 -2.507", "O 1.283 1.351 -1.656", "O 2.859 2.181 0.452", "O 0.607 -2.331 -0.556", "O -0.435 0.095 0.054", "O 1.958 -2.060 1.858", "H -3.995 0.532 -2.614", "H -1.763 1.451 -2.529", "H -2.111 -0.926 -2.219", "H -2.258 -2.239 1.198", "H -1.548 -0.661 2.892", "H -3.885 -1.227 2.666", "H 1.923 1.261 1.598", "H 1.086 1.056 2.912", "H 1.902 -0.204 -2.330", "H 1.917 -1.316 -3.413", "H 0.855 1.969 -2.268", "H 0.556 0.977 -1.096", "H 2.790 3.137 0.594", "H 2.337 2.003 -0.367", "H 1.160 -2.338 0.260", "H 1.205 -2.004 -1.267", "H 0.106 0.315 0.851", "H -0.157 -0.829 -0.187", "H 2.921 -2.166 1.836", "H 1.809 -1.096 2.003"], "saddle 1": ["F 0.547 -1.657 2.614", "Si 1.317 -1.850 1.144", "F 1.680 -3.489 1.547", "Si 3.575 -1.198 1.032", "Si 0.033 -2.593 -0.686", "O -2.024 3.345 -2.138", "O -2.207 -0.987 2.790", "O -1.576 0.359 0.570", "O -0.717 1.130 -3.044", "O 0.806 -0.017 0.759", "O -2.067 2.939 0.535", "O 1.649 1.070 -1.675", "H 4.490 -2.166 1.694", "H 3.791 0.144 1.644", "H 3.976 -1.098 -0.399", "H -0.447 -1.530 -1.605", "H 0.841 -3.555 -1.483", "H -1.158 -3.332 -0.178", "H -1.494 4.105 -2.422", "H -1.544 2.549 -2.488", "H -2.781 -1.757 2.655", "H -1.308 -1.356 2.885", "H -1.799 1.342 0.603", "H -1.954 -0.081 1.382", "H 0.153 1.078 -2.572", "H -1.180 0.317 -2.790", "H -0.390 0.205 0.655", "H 1.128 0.628 1.411", "H -2.077 3.156 -0.436", "H -2.949 3.175 0.862", "H 1.395 0.673 -0.811", "H 2.292 0.450 -2.053"], "intermediate 1": ["F -0.969 -0.286 -0.087", "Si -1.455 -0.034 1.651", "F -1.864 0.300 3.322", "Si -3.720 0.201 1.047", "Si -0.474 -2.100 2.226", "O 2.131 -0.126 -3.279", "O 1.363 2.154 -1.976", "O 2.924 -0.726 0.433", "O -1.337 1.756 -1.853", "O 1.828 1.608 0.440", "O -0.452 1.350 1.609", "O 1.027 -1.663 -1.272", "H -4.547 -0.809 1.769", "H -4.000 0.040 -0.407", "H -4.232 1.541 1.455", "H 0.974 -1.912 2.542", "H -1.104 -2.704 3.433", "H -0.549 -3.110 1.134", "H 3.087 -0.281 -3.268", "H 1.760 -0.756 -2.617", "H 1.651 1.844 -0.569", "H 1.697 1.379 -2.496", "H 2.835 -1.145 1.303", "H 2.288 -1.209 -0.154", "H -1.753 1.418 -2.661", "H -1.277 0.981 -1.254", "H 0.919 1.502 0.894", "H 2.286 0.691 0.469", "H 0.376 2.078 -2.027", "H -0.444 1.834 2.449", "H 0.239 -1.221 -0.885", "H 0.790 -2.597 -1.371"], "saddle 2": ["F -2.050 -3.147 0.635", "Si -1.448 -1.688 0.292", "F -2.685 -1.041 -0.556", "Si 0.429 -1.759 -1.084", "Si 1.072 -2.983 2.252", "O -2.529 1.656 -1.494", "O -1.464 -0.728 1.624", "O 1.086 2.254 0.786", "O -0.349 1.543 -3.189", "O 1.784 2.154 -1.667", "O 2.088 0.265 2.092", "O -1.433 2.030 1.018", "H 1.077 -3.088 -0.989", "H 0.015 -1.530 -2.498", "H 1.355 -0.682 -0.676", "H 0.574 -4.323 1.743", "H 0.991 -3.267 3.745", "H 2.564 -3.217 2.063", "H -2.854 0.751 -1.344", "H -3.300 2.164 -1.793", "H 1.485 1.448 1.270", "H -0.707 -0.951 2.209", "H 1.006 1.930 -2.248", "H 1.358 2.212 -0.208", "H -0.296 0.632 -3.516", "H -1.154 1.564 -2.619", "H 2.102 3.016 -1.976", "H 0.052 2.180 0.855", "H 1.610 -0.596 1.983", "H 3.001 0.077 1.822", "H -1.851 2.012 0.124", "H -1.532 1.110 1.345"], "intermediate 2": ["F -1.703 -1.841 -0.286", "Si -1.137 -1.835 1.236", "F -2.487 -2.067 2.091", "Si 0.388 -3.567 1.612", "Si 1.950 -1.702 -1.679", "O -2.040 0.637 -1.724", "O -0.647 -0.344 1.623", "O -0.824 4.020 0.877", "O 0.521 1.156 -2.026", "O 1.305 2.788 -0.267", "O 1.804 0.394 1.033", "O -2.371 1.782 0.840", "H 0.214 -3.992 3.024", "H 0.104 -4.703 0.705", "H 1.761 -3.052 1.411", "H 3.232 -2.235 -1.066", "H 2.238 -2.009 -3.137", "H 1.034 -2.869 -1.362", "H -2.122 -0.303 -1.482", "H -2.589 0.757 -2.515", "H -1.232 4.694 0.311", "H 0.300 -0.052 1.445", "H 0.808 1.869 -1.312", "H -1.453 3.251 0.864", "H 1.026 0.260 -1.796", "H -0.467 0.970 -1.923", "H 1.582 2.118 0.395", "H 0.546 3.279 0.148", "H 1.939 -0.089 0.177", "H 2.502 0.075 1.627", "H -2.390 1.499 -0.099", "H -1.791 1.111 1.256"], "saddle 3": ["F -2.303 -1.110 0.141", "Si -1.562 -1.039 1.583", "F -2.750 -0.470 2.519", "Si -0.874 -3.137 2.359", "Si 0.974 -2.445 -1.410", "O -2.055 1.115 -1.716", "O -0.464 0.146 1.556", "O 0.922 3.892 -0.151", "O 0.492 0.577 -2.534", "O 2.054 1.721 -1.078", "O 2.094 -0.104 0.930", "O -1.367 2.640 0.538", "H -1.329 -3.238 3.771", "H -1.503 -4.213 1.560", "H 0.602 -3.220 2.310", "H -0.067 -2.914 -0.398", "H 2.147 -2.426 -0.414", "H 1.293 -3.811 -2.003", "H -2.366 0.306 -1.274", "H -2.721 1.317 -2.392", "H 0.740 4.548 -0.841", "H 0.506 0.012 1.342", "H 1.276 1.190 -1.790", "H 0.035 3.514 0.100", "H 0.617 -0.415 -2.294", "H -0.441 0.793 -2.272", "H 2.153 1.119 -0.294", "H 1.647 2.583 -0.736", "H 2.242 -0.970 0.493", "H 2.717 -0.070 1.675", "H -1.695 2.246 -0.300", "H -1.015 1.862 1.019"], "the products' complex": ["F -1.722 -1.699 0.131", "Si -1.559 -1.520 1.741", "F -3.087 -1.698 2.244", "Si -0.204 -3.186 2.656", "Si 1.261 -1.410 -1.238", "O -2.161 0.646 -1.639", "O -1.034 -0.038 2.066", "O 1.081 2.822 0.557", "O -0.150 1.351 -3.415", "O 1.971 2.391 -2.026", "O 1.672 0.726 2.335", "O -1.512 2.037 0.683", "H -0.541 -3.320 4.095", "H -0.463 -4.465 1.952", "H 1.214 -2.789 2.500", "H 2.621 -1.151 -1.773", "H 0.342 -1.719 -2.359", "H 1.316 -2.570 -0.315", "H -2.117 -0.251 -1.265", "H -3.059 0.730 -1.996", "H -0.589 2.390 0.566", "H 0.763 0.359 2.297", "H 1.232 1.972 -2.535", "H 1.413 2.096 1.131", "H 0.071 0.577 -3.955", "H -0.867 1.046 -2.811", "H 2.698 1.751 -2.064", "H 1.434 2.634 -0.346", "H 0.786 -0.218 -0.504", "H 2.234 0.031 1.961", "H -1.279 0.808 1.517", "H -1.768 1.665 -0.191"], "saddle 4": ["F -2.635 -0.564 -0.721", "Si -1.389 -1.320 0.007", "F -0.271 -1.265 -1.170", "Si -1.968 -3.513 0.537", "Si 1.367 -2.489 1.804", "O -2.164 2.190 -1.633", "O -1.026 -0.280 1.218", "O 1.721 2.215 0.223", "O -0.035 2.111 -3.392", "O 1.716 0.749 -1.854", "O 2.776 0.953 2.235", "O -0.754 2.442 0.749", "H -2.244 -3.578 1.991", "H -3.189 -3.914 -0.214", "H -0.853 -4.417 0.173", "H 2.016 -3.185 0.618", "H 1.440 -3.638 2.798", "H 2.625 -1.757 2.286", "H -2.554 1.311 -1.478", "H -2.913 2.770 -1.844", "H 2.126 1.705 1.005", "H -0.281 -0.706 1.732", "H 1.097 1.222 -2.476", "H 1.756 1.604 -0.615", "H -0.297 1.660 -4.209", "H -0.849 2.136 -2.836", "H 1.240 -0.065 -1.615", "H 0.714 2.356 0.434", "H 2.620 -0.014 2.226", "H 2.389 1.259 3.071", "H -0.921 1.521 1.049", "H -1.259 2.500 -0.096"], "intermediate 3": ["F -0.807 -0.927 2.638", "Si -0.572 0.564 1.783", "F -0.154 2.038 0.883", "Si -0.609 1.877 3.736", "Si -2.416 0.090 0.400", "O 1.581 -2.535 1.391", "O 1.119 -1.414 -2.484", "O 0.329 2.442 -1.726", "O -0.777 0.378 -3.192", "O 0.121 -3.282 -0.744", "O 0.980 -0.070 1.257", "O 2.173 0.549 -0.877", "H -0.916 1.115 4.979", "H 0.707 2.549 3.935", "H -1.630 2.955 3.611", "H -2.172 -1.170 -0.360", "H -3.634 -0.138 1.229", "H -2.740 1.157 -0.586", "H 1.030 -2.899 0.643", "H 1.267 -2.985 2.190", "H 0.413 -0.811 -2.840", "H 1.603 -1.745 -3.256", "H 0.401 3.370 -1.997", "H 0.031 2.449 -0.790", "H -0.824 0.618 -4.129", "H -0.442 1.185 -2.734", "H 0.447 -2.634 -1.417", "H -0.800 -3.027 -0.583", "H 1.704 1.320 -1.269", "H 1.197 -1.073 1.391", "H 1.924 -0.203 -1.471", "H 1.465 0.256 0.387"]}, "run_times": ["search by a learned potential (OrbMol-v2) plus a model of solvation (32 atoms): 845 s on 32 vCPUs (Intel Xeon).", "convergence of saddles, with the descents to their ends, by B3LYP-D4 in C-PCM water, in PySCF, 5 runs (32 atoms): 289 to 1,144 s each on 16 vCPUs (AMD EPYC).", "relaxation of the lowest candidates by B3LYP-D4 in C-PCM water, in PySCF, 8 runs (32 atoms): 53 to 1,482 s each on 16 vCPUs (AMD EPYC, Intel Xeon).", "vibrations by B3LYP-D4 in C-PCM water, in PySCF, 9 runs (32 atoms): 794 to 1,538 s each on 32 vCPUs (AMD EPYC, Intel Xeon).", "search by a learned potential (OrbMol-v2) plus a model of solvation, 2 runs (11 to 21 atoms): 17 to 900 s each on 16 vCPUs (AMD EPYC).", "relaxation of the lowest candidates by B3LYP-D4 in C-PCM water, in PySCF, 5 runs (3 to 21 atoms): 15 to 242 s each on 4 vCPUs (AMD EPYC).", "vibrations by B3LYP-D4 in C-PCM water, in PySCF, 4 runs (3 to 11 atoms): 7 to 132 s each on 4 vCPUs (AMD EPYC).", "vibrations by B3LYP-D4 in C-PCM water, in PySCF (21 atoms): 243 s on 16 vCPUs (AMD EPYC).", "search by a learned potential (OrbMol-v2) plus a model of solvation, 3 runs (3 to 9 atoms): 10 to 184 s each on 4 vCPUs (AMD EPYC).", "def2-TZVPD single points in PySCF, in four functionals in SMD water, and in ωB97M-V also in C-PCM and a vacuum, 9 runs (32 atoms): 640 to 875 s each on 8 vCPUs (AMD EPYC, Intel Xeon).", "def2-TZVPD single points in PySCF, in four functionals in SMD water, and in ωB97M-V also in C-PCM and a vacuum, 5 runs (3 to 21 atoms): 18 to 243 s each on 4 vCPUs (AMD EPYC)."]}